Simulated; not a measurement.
{"film": "amorphous In–Ga–Zn oxide (In:Ga:Zn = 1:1:4)", "defect": "one or two trapped holes", "series": "Trapped holes in amorphous In–Ga–Zn oxide (In:Ga:Zn = 1:1:4), from site to site", "method": "Plane-wave PAW DFT in our DFT code, at the one k-point (¼, ¼, ¼) and at the film's own fixed lattice. r²SCAN found the structures, with the middle of a smooth cutoff at 330 eV in the searches and then at 540 eV. HSE06, DD-PBE0 and HISS are single points at those structures, at 510 eV. DD-PBE0 has 1/ε∞ = 0.272 of exact exchange, by the film's calculated ε∞, and HISS is a double range-separated hybrid. An even number of electrons was relaxed without spin, and then tested for a lower magnetic state in r²SCAN, but not in the hybrids. \"HSE06, relaxed\" is no single point, but has each structure converged again in HSE06. At each charge DFT relaxed starting structures about the site. Where a first round of those gave a form of the wanted sort, with an even number of electrons, a learned potential proposed more. The lowest form of that sort was taken, which needn't be the lowest in the cell. Where hops were searched, it then settled, step by step, into any lower minimum that it reaches with its charge kept, either over less than 0.2 eV or, if that minimum is no hop away, by a way no higher than its lowest hop. The film wasn't annealed about it. No atom comes or goes, and charge 0 is the perfect film. At +2 two O are bonded, as a peroxide. The first starts lay within about 3.5 Å of the chosen O, and were followed wherever they relaxed to. At +1 one hole is trapped, within 4.2 Å of the chosen O, and may lie on other atoms. A single hole counts as trapped if two atoms have at least 0.45 of its spin in r²SCAN, by Hirshfeld's moments. r²SCAN tends to spread a hole, and to distort the film too little about it. It may find none where a hybrid would, and the hybrids' single points may bind one too weakly. That, or a missed form, would make the correlation energy U too low. So a hole was also relaxed in HSE06 directly, with the metals pushed back from one O near the defect, and the spin set there. It began from r²SCAN's lowest minimum, or from the form with no hole, and r²SCAN's starts may include its result. In \"HSE06, relaxed\", levels and comparisons between sites take the lower of the two forms, unless that hole went over 4.2 Å away. Where it's over 0.1 eV the lower, those comparisons leave out the other methods' values that involve this charge, as a film's means always do. They leave out those values in every method where HSE06's hole didn't stay at the defect, and r²SCAN's lies over 0.2 eV above one that spread or went elsewhere. A formation energy has the Fermi level at the same method's conduction edge and has Kumagai and Oba's correction for a charge's images. A level (q/q′) is the Fermi level at which those charges' lowest forms tie. Unless they say otherwise, levels are counted from the same method's conduction edge in the perfect cell, with its atoms at rest, so a positive one is in the band. The valence edge is that cell's highest filled level, and a level under it means that the holes would rather be in the band. Two charges' forms may lie at different places, and what is calculated from both then includes the energy of that move. The edges are from a 2×2×2 mesh through Γ. Electrons that spread over more than a quarter of the atoms are the band's, and give no value. Atoms' charges and spins, lengths and harmonic wavenumbers are r²SCAN's, the last with all but the defect's own atoms held. A free energy adds the ideal gases, those atoms' modes and an O₂'s spin states, less the chosen O's three modes for each O of the film that those atoms include or replace, and no other change in the film's vibrations or edges. To see whether the glass itself had relaxed, each of r²SCAN's forms was undone and relaxed, which can miss a gain. A form one hop away wasn't, and may include one. It's the end of a hop that was recorded, and others may end lower. In, Ga and Zn count as bonded to O, F or N within 2.65, 2.35 and 2.5 Å, and to Cl within 0.35 more. Two anions are bonded within 2.1 Å, or 2.3 with Cl. A metal's count of O leaves out an added O₂. Its bond to O is broken or made if it passes that length by 0.15 Å on both sides. Coordinates are in Å from the middle of the defect's anions, or from the O that has most of a lone hole, as are a form's distances to the chosen site and to other forms. The film's change leaves out any atom that is added or taken out, with its bonds.", "film's_making": "The film is modelled by 6 cubic, periodic and stoichiometric cells of 156 atoms, with no surface and no hydrogen of their own. A learned potential cooled each from a melt, at 10 K/ps from 1,900 to 700 K, at no pressure. 2 more of this film's cells were dropped for beginning to crystallise. r²SCAN relaxed the cells to zero pressure, though a cube keeps a shear stress of about 1 GPa, and aged them: it put a vacancy (neutral, and +2) or a proton at each O, or a hydride beside each metal atom, relaxed, undid that and relaxed again, and kept any form that was over 0.04 eV lower with no O–O or metal–metal bond. A wider search can still find lower ones. A sputtered or ALD film isn't made so, and its structure may differ.", "known_errors": "At 30 sites of ten such defects in three compositions, r²SCAN's search was repeated with up to twice the starts and other random shakes. Of their 55 forms, 51 kept their energy within 0.05 eV. The other four differed by 0.3 to 0.5 eV (20 to 35% of r²SCAN's mean gap), two each way, so a search can miss a lower form. In cells four times as large, relaxed again in r²SCAN at the lower cutoff and with no new search, 55 formation energies moved by 0.13 eV, and 39 levels by 0.12 (root mean squares; both about 9% of that gap). Those of charged added O, of two holes and of two trapped electrons moved by up to 0.5. One lone hole spread further there. At the same structures, 16 r²SCAN levels differed in VASP by 0.04 eV, and 47 formation energies by 0.08 (root mean squares; 3 and 6% of that gap). From each method's conduction edge, 27 two-electron levels of added O, and of N, F or Cl in an O's place, lay on average 0.60 eV higher in r²SCAN than in the RPA with G₀W₀'s edge, and 0.42 higher in HSE06 (20 and 14% of G₀W₀'s gap). DD-PBE0's and HISS's differed from the RPA's by 2 and 4% of it (root mean squares).", "lab_check": "No energy or level of this defect in an amorphous film was compared with a measurement, so those and their trends with composition are unchecked. We found no sound measured energy of a peroxide of In, Ga or Zn. In crystals, the enthalpies of making Li₂O₂, SrO₂ and BaO₂ from their metals' oxides and O₂ were compared with measured ones, at 298 K and with r²SCAN's harmonic modes. HSE06's were too high by 0.29 eV for each added O (a root mean square; 49% of their size), which misses our bar of 0.2 eV, DD-PBE0's by 49%, HISS's by 41% and r²SCAN's by 27%. HSE06's changes between metals were off by 17% of the measured changes, within our bar of 50%. In crystalline β-Ga₂O₃ a spin resonance is put down to a hole that traps itself on one O, though that is disputed. r²SCAN's search found none there, which is a miss. HSE06's direct relaxation was added after that, and so doesn't count, but traps one, with its level 0.14 eV (3% of the gap) over the valence edge. HSE06's gap of amorphous InGaZnO₄ is 21% under measured ones, and DD-PBE0's and HISS's are 8 to 9% over.", "cell": {"atoms": "In12 Ga12 Zn48 O84", "side_Å": 12.46, "film's_density_g/cm³": 5.7}, "site": "cell 3, site 111, an O that was chosen for having the largest share of its cell's highest filled level in r²SCAN", "that_O_in_the_perfect_film": {"its_metals_(and_how_many_O_each_has)": "Zn at 1.90 Å (4 O), Zn at 2.00 Å (4 O), Zn at 2.04 Å (5 O), Zn at 2.05 Å (5 O)", "Bader_charge_e": -1.28, "electron's_potential_energy_over_the_mean_at_O_eV": 0.5, "atoms_within_3.5_Å_of_it_xyz": "O 0.00 0.00 0.00; Zn -0.59 -1.76 0.41; Zn 1.78 0.92 -0.09; Zn -0.51 0.50 -1.91; Zn -0.33 1.12 1.69; O 0.71 2.49 0.59; O 0.79 -0.72 -2.73; O -0.24 -0.41 2.99; O -1.78 2.08 -1.32; O 2.75 0.21 1.44; Zn 1.59 -1.09 2.47; O -0.81 -2.76 -1.27; O 0.90 -2.66 1.52; O -1.93 2.19 1.52; Ga -0.98 3.17 0.01"}, "cell's_gap_eV": {"r²SCAN": 1.22, "HSE06": 2.38, "DD-PBE0": 3.29, "HISS": 3.27, "HSE06, relaxed": 2.44}, "calculated_static_permittivity_in_the_correction": 12.2, "charges": [{"charge": "+2", "starting_structures": "56, of which 3 shared their charge with a band, or had no bond to hold it", "it_is": "a peroxide ion", "bonds": ["O–O at 1.518 Å"], "its_anions": [{"atom": "O", "its_metals_(and_how_many_O_each_has)": "Zn at 1.98 Å (4 O), Zn at 2.06 Å (4 O), Zn at 2.13 Å (4 O)", "Bader_charge_e": -0.75}, {"atom": "O", "its_metals_(and_how_many_O_each_has)": "Zn at 2.00 Å (4 O)", "Bader_charge_e": -0.68}], "from_the_chosen_site_Å": 1.81, "film's_change": {"furthest_move": "Zn by 1.37 Å", "move_over_0.5_Å": "1 Zn, 3 O and 1 Ga", "bonds_broken": "1 Ga–O and 3 Zn–O", "bonds_made": "1 Ga–O and 2 Zn–O"}, "atoms_within_3.5_Å_xyz": "O -0.44 0.33 0.52; O 0.44 -0.33 -0.52; Zn -1.51 1.38 -0.77; Zn 0.98 1.66 1.20; Zn -0.42 -1.96 -1.30; Zn -1.55 -1.08 1.67; O -1.85 -2.10 0.05; O 1.90 2.18 -0.44; Ga 2.29 1.08 -1.93; O 1.14 -3.10 -0.57; O -0.67 2.77 -1.86; O 2.62 -0.73 -2.05; O 1.75 0.92 2.79; O -3.07 0.44 -1.48; In 2.95 -1.79 -0.37; O -0.21 -1.95 2.89", "its_own_atoms'_wavenumbers_cm⁻¹": [794, 457, 415, 384, 200, 157], "formation_energy_eV": {"r²SCAN": 2.85, "HSE06": 3.23, "DD-PBE0": 4.02, "HISS": 4.1, "HSE06, relaxed": 3.27}, "of_which_the_images'_correction_in_r²SCAN_eV": 0.39}, {"charge": "+1", "starting_structures": "12, of which 11 spread the hole over many atoms and 1 trapped their charge on other atoms", "no_form_in_r²SCAN": "r²SCAN found none here.", "the_hole_as_it_relaxed_in_HSE06_directly,_with_that_method's_lengths_and_spins": {"atoms_with_at_least_0.1_of_the_hole's_spin": [{"atom": "O", "its_metals_(and_how_many_O_each_has)": "Zn at 1.97 Å (4 O), Zn at 2.04 Å (4 O), Zn at 2.09 Å (5 O)", "spin": 0.72}, {"atom": "O", "its_metals_(and_how_many_O_each_has)": "Ga at 1.81 Å (4 O), Zn at 1.91 Å (4 O), Zn at 1.97 Å (5 O)", "spin": 0.16, "from_the_first_Å": 2.48}], "from_the_chosen_site_Å": 0.34, "from_the_other_charges'_forms_Å": {"+2": 1.5}, "film's_change": {"furthest_move": "Zn by 0.38 Å", "bonds_broken": "2 Zn–O"}, "formation_energy_eV": {"HSE06, relaxed": 2.04}}}], "levels_from_the_conduction_edge_eV": {"(+2/0)": {"r²SCAN": -1.42, "HSE06": -1.61, "DD-PBE0": -2.01, "HISS": -2.05, "HSE06, relaxed": -1.63}, "(+2/+1)": {"HSE06, relaxed": -1.23}, "(+1/0)": {"HSE06, relaxed": -2.04}}, "those_levels_over_the_valence_edge_eV": {"(+2/0)": {"r²SCAN": -0.21, "HSE06": 0.77, "DD-PBE0": 1.28, "HISS": 1.22, "HSE06, relaxed": 0.8}, "(+2/+1)": {"HSE06, relaxed": 1.21}, "(+1/0)": {"HSE06, relaxed": 0.4}}, "correlation_energy_U,_the_second_electron's_level_less_the_first's_eV": {"HSE06, relaxed": -0.81}, "notes": ["At charge +2, the film doesn't go back once the defect is undone, but in r²SCAN stays 0.13 eV over where it began.", "In r²SCAN the level (+2/0) is under the valence edge, so that charge's holes would rather be in the band."], "note_on_the_runs": "A run of rough relaxations has up to four, with the time of all and the steps of the longest.", "run_times": ["rough r²SCAN relaxations of a search, in our DFT code, 34 runs (156 atoms): 79 to 1,468 s each on 4 vCPUs (AMD EPYC, Intel Xeon).", "relaxations with a learned potential, and not DFT (156 atoms): 6 s on one shared H100.", "r²SCAN relaxation and single point, in our DFT code, 2 runs (156 atoms): 167 to 251 s each on 8 vCPUs (AMD EPYC, Intel Xeon).", "single points in HSE06, DD-PBE0, HISS, with the search for lower states, in our DFT code (156 atoms): 47 s on one H100.", "HSE06 relaxation and single point, in our DFT code, 2 runs (156 atoms): 28 to 50 s each on one H100.", "r²SCAN force constants by finite differences, in our DFT code, 2 runs (156 atoms): 180 to 330 s each on 8 vCPUs (AMD EPYC).", "r²SCAN relaxation and single point, in our DFT code (156 atoms): 13 s on one H200.", "rough r²SCAN relaxations of a search, in our DFT code (156 atoms): 44 s on 8 vCPUs (AMD EPYC).", "single points in HSE06, DD-PBE0, HISS, with the search for lower states, in our DFT code (156 atoms): 42 s on one H200.", "HSE06 relaxation and single point, in our DFT code (156 atoms): 19 s on one H200.", "single points in r²SCAN, HSE06, DD-PBE0, HISS, with the search for lower states, in our DFT code (156 atoms): 111 s on one H200.", "single points in HSE06, with the search for lower states, in our DFT code (156 atoms): 31 s on one H200."]}